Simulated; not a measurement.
{"formula": "Ca4Cr7Al51", "space_group": "P-3m1", "property": "relaxed structure and formation energy", "method": {"name": "r²SCAN", "program": "dft", "known_error": "On magnetic metals in our tests, it missed measured formation enthalpies by 0.08 eV per atom and volumes by 2% on average. Its competing phases and elements may have used any of our builds. Put on one zero, their energies agreed within 0.13 meV per atom in nine of ten, but about one magnetic run in fifty ended in another state."}, "notes": ["A learned potential took the relaxation's first steps, and DFT finished it. No distortion of lower symmetry was looked for, except any that an order of spins or orbitals brings, so the crystal may be unstable against one.", "The hull is built from a list of measured and predicted phases of these elements, in the same method. Most of those were relaxed by a learned potential and then loosely by DFT, which in a few left the potential's cell as it was.", "In our tests the cohesive energies of 22 transition metals missed by 0.4 eV per atom on average, and a compound carries its elements' errors in proportion.", "The states at the Fermi level are averaged over about 0.1 eV.", "A label such as Ca1 counts that element's sites, in the structure's order.", "Our list of phases has no other structure of this formula, so none was compared.", "The relaxed crystal is itself among the listed phases, one from the Materials Project.", "r²SCAN puts the magnetic metals Cr, Fe and Co too low in energy beside many of their compounds, so one that has been made can seem unstable, most of all where that element is among its competing phases. In our tests, the formation energies of CoSb, Co₂P, Zr₂Co, HfCo₂, FeGe, FeSi and Cr₃Si lay about 0.1 to 0.2 eV per atom above measured ones, but those of Pt's alloys with Cr or Fe (CrPt₃, FePt, FePt₃ and Fe₃Pt) lay about as far below.", "r²SCAN can give a metal moments that are too large, or that the real one lacks, and can choose the wrong order."], "structure": {"cell": {"a": 10.208, "c": 11.403}, "sites": [["Ca", "2d", "1/3", "2/3", 0.0976], ["Ca", "2d", "1/3", "2/3", 0.4151], ["Cr", "1a", 0, 0, 0], ["Cr", "6i", 0.1691, 0.8309, 0.654], ["Al", "3e", 0.5, 0, 0], ["Al", "6h", 0.3613, 0, 0.5], ["Al", "6i", 0.0906, 0.9094, 0.8273], ["Al", "6i", 0.0917, 0.9083, 0.3971], ["Al", "6i", 0.1539, 0.8461, 0.044], ["Al", "6i", 0.2424, 0.7576, 0.8557], ["Al", "6i", 0.4215, 0.5785, 0.6526], ["Al", "12j", 0.0657, 0.3963, 0.2443]], "relaxed_in": "r²SCAN", "before_relaxation": {"source": "a calculated one from the Materials Project", "space_group": "P-3m1", "cell": {"a": 10.176, "c": 11.367}, "sites": [["Ca", "2d", "1/3", "2/3", 0.0975], ["Ca", "2d", "1/3", "2/3", 0.4151], ["Cr", "1a", 0, 0, 0], ["Cr", "6i", 0.1693, 0.8307, 0.6542], ["Al", "3e", 0.5, 0, 0], ["Al", "6h", 0.36, 0, 0.5], ["Al", "6i", 0.0905, 0.9095, 0.8274], ["Al", "6i", 0.0916, 0.9084, 0.3972], ["Al", "6i", 0.1535, 0.8465, 0.0442], ["Al", "6i", 0.2422, 0.7578, 0.8557], ["Al", "6i", 0.4222, 0.5778, 0.6524], ["Al", "12j", 0.0657, 0.3958, 0.2449]]}}, "values": {"formation_energy_eV_per_atom": -0.144, "energy_above_hull_meV_per_atom": 16, "cohesive_energy_eV_per_atom": 3.63, "band_gap_eV": 0.0, "states_at_fermi_level_per_eV_per_atom": 0.34, "unenhanced_sommerfeld_coefficient_mJ_per_K2_per_mol_of_atoms": 0.79, "density_g_per_cm3": 3.07, "volume_Å3_per_atom": 16.6, "magnetic_order": "antiferromagnetic", "kind_of_order_is_decided_in_this_method": true, "net_moment_μB_per_formula_unit": 0.0, "dimensions_of_bonding": 3, "is_polar": false, "nearest_neighbours_Å": {"Cr–Al": 2.41, "Al–Al": 2.64, "Ca–Al": 3.13}, "neighbours": {"Ca1": "15 Al at 3.15 to 3.23 Å and 1 Ca at 3.62 Å", "Ca2": "15 Al (3 at 3.13, 6 at 3.37 and 6 at 3.41 Å) and 1 Ca at 3.62 Å", "Cr1": "12 Al (6 at 2.54 and 6 at 2.77 Å) [icosahedron]", "Cr2": "10 Al at 2.41 to 2.66 Å", "Al1": "12 Al (4 at 3.04, 4 at 3.11 and 4 at 3.17 Å) and 2 Ca at 3.15 Å", "Al2": "2 Cr at 2.56 Å, 7 Al at 2.64 to 2.97 Å and 2 Ca at 3.41 Å", "Al3 and Al4": "2 Cr at 2.41 to 2.66 Å and 10 Al at 2.69 to 3.02 Å", "Al5 and Al6": "10 Al at 2.66 to 3.11 Å, 1 Cr at 2.64 to 2.77 Å and 1 Ca at 3.19 to 3.23 Å", "Al7": "2 Cr at 2.52 Å, 8 Al at 2.64 to 2.81 Å and 1 Ca at 3.13 Å", "Al8": "1 Cr at 2.63 Å, 9 Al at 2.68 to 3.17 Å and 2 Ca at 3.22 and 3.37 Å"}, "shortest_distances_of_other_pairs_Å": {"Ca–Cr": 3.98}, "lowest_mixture_of_other_formulas": [{"formula": "CrAl3", "space_group": "I4/mmm", "share_of_atoms": 0.452, "formation_energy_eV_per_atom": -0.201, "structure_is_from": "the Materials Project"}, {"formula": "Al", "share_of_atoms": 0.355}, {"formula": "CaAl2", "space_group": "Fd-3m", "share_of_atoms": 0.194, "formation_energy_eV_per_atom": -0.363, "structure_is_from": "the Materials Project"}], "energy_above_that_mixture_meV_per_atom": 16}, "notes_on_the_results": {"notes": ["The formation energy is relative to fcc Ca, antiferromagnetic bcc Cr and fcc Al."]}, "run_times": {"relaxation_and_ground_state": ["The learned potential PET-OMat, first guess at the structure, which DFT may not use (62 atoms): 17 s on 4 vCPUs (AMD EPYC).", "r²SCAN single point, 18 runs: from 18 s (62 atoms, 36 k-points, light settings) to 4.0 min (124 atoms, 24 k-points, spin-polarised, light settings) on 16 vCPUs, summing to 26 min.", "r²SCAN relaxation, 7 runs (spin-polarised): from 68 s (62 atoms, 4×4×4 k-mesh, 6 steps) to 5.2 min (62 atoms, 48 k-points, 8 steps) on 16 vCPUs, summing to 19 min.", "r²SCAN single point with band energies (124 atoms, 75 k-points, bands at 33 k-points, spin-polarised): 2.9 min on 16 vCPUs (AMD EPYC).", "Together these used 13 vCPU-hours."]}}